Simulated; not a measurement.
{"formula": "CsNaRu2O8", "space_group": "C2/m", "property": "refractive index and optical absorption", "method": {"name": "r²SCAN by independent particles, moved to HSE06's gap, without excitons, local fields, phonons or spin–orbit coupling", "program": "dft", "known_error": "We have no test on magnets, and in our tests on 54 other crystals with direct gaps over 1.2 eV, it missed the refractive index measured below the gap by 3% on average."}, "notes": ["The onsets share the error of HSE06's gap. In our one test on a magnet of a 4d or 5d metal HSE06's gap was about 2 eV wider than the measured one, and in 44 magnetic insulators of 3d metals it missed by 0.7 eV on average.", "The remaining notes are on the crystal's structure and ground state.", "r²SCAN can choose the wrong magnetic order, or give one to a crystal that really has none."], "caution": "Some of these results are doubtful; see the notes after them.", "structure": {"cell": {"a": 8.751, "b": 6.148, "c": 8.661, "beta": 98.09}, "sites": [["Cs", "2a", 0, 0, 0], ["Na", "2c", 0, 0, 0.5], ["Ru", "4i", 0.4004, 0, 0.7049], ["O", "4i", 0.2671, 0, 0.54], ["O", "4i", 0.3303, 0, 0.8811], ["O", "8j", -0.0087, 0.2653, 0.2995]], "relaxed_in": "r²SCAN", "starting_structure": "a calculated one from the Alexandria database"}, "values": {"refractive_index_at_long_wavelengths": 1.94, "electronic_permittivity": 3.75, "refractive_index_at_589_nm": 1.95, "refractive_index_at_589_nm_by_polarisation": {"at 44° from a": 1.93, "at 43° from b": 1.93, "at 17° from c": 2.0}, "birefringence_at_long_wavelengths": 0.102, "birefringence_at_589_nm": 0.073, "abbe_number": null, "onset_of_direct_absorption_at_1_per_μm_eV": 1.59, "onset_above_band_gap_eV": 0.02, "onset_of_direct_absorption_at_10_per_μm_eV": 2.57, "direct_absorption_at_589_nm_per_μm": 0.66, "efficiency_of_an_ideal_solar_cell_0.5_μm_thick_by_direct_absorption_percent": 15.9}, "ground_state": {"method": "r²SCAN", "program": "dft", "energy_above_hull_meV_per_atom": 30, "magnetic_order": "antiferromagnetic"}, "notes_on_the_results": {"notes": ["Every transition is moved up by 1.39 eV, which makes the least direct gap 1.59 eV, as in HSE06. The band gap in HSE06 is 1.57 eV, and without phonons nothing is absorbed between the two.", "The transition across r²SCAN's least direct gap is forbidden or nearly so: its Kane energy 2|p|²/m is under 0.01 eV. No transition at that point up to 3.0 eV higher has a mean Kane energy of 1 eV.", "The polarisations' onsets lie close together: their spread, from where one reaches 1 per μm to where all do, is 0.05 eV.", "Up to 9 eV, the mean ε₂, smoothed by 0.1 eV, has 7 peaks, of which the lowest in energy and the most prominent are 0.80 at 1.7 eV, 6.0 at 5.0 eV, 4.5 at 7.2 eV and 6.3 at 8.5 eV.", "Light of 589 nm lies above the direct gap, so the index there is the real part of a complex one, which we haven't tested and which can change fast with the wavelength. The mean index rises by 0.4636 from 656 to 486 nm, for an Abbe number of 2.1, which doesn't count, since the crystal absorbs at or near those wavelengths.", "Sunlight (AM1.5G) offers 26.6 mA/cm² above the band gap of 1.57 eV, of which a film 500 nm thick on a mirror, with no reflection at its front, absorbs 13.8. With only the radiative loss of a perfect absorber with that gap, a film's efficiency would be 15.9%. That is as uncertain as the absorption near the edge.", "The shift exceeds the gap that it corrects, so the strength of the absorption near the edge is uncertain. Where that absorption is strong, the index is uncertain too, even at long wavelengths. In a magnet one shift for all transitions is crude, and those within an ion's own shell, which colour many such crystals, are missing.", "HSE06 can hold up moments and open a false gap in a compound of a 4d or 5d metal that is really a metal, as many ruthenates and molybdates are.", "The remaining notes are on the crystal's structure and ground state.", "Without a U, the gap in r²SCAN of a compound with moments on an open d shell can be several times too narrow.", "The ground state leaves out spin–orbit coupling, which is strong on Ru, and can change or remove the moments, and with them the order and any gap."]}, "run_times": {"this_property": ["HSE06 single point with band energies (24 atoms, 16 k-points, bands at 5 k-points, spin-polarised): 87 s on 16 vCPUs (Intel Xeon).", "r²SCAN single point with independent-particle optics (24 atoms, 240 k-points, 120-point k-mesh for the optics, 208 bands, k·p interpolation between the k-points, spin-polarised): 5.9 min on 16 vCPUs (Intel Xeon).", "r²SCAN single point with independent-particle optics (24 atoms, 240 k-points, 1 k-point for the optics, 49 empty bands, spin-polarised): 5.5 min on 16 vCPUs (Intel Xeon).", "Together these used 3.4 vCPU-hours."]}}